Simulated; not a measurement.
{"material": "amorphous SiO₂/largely crystalline HfO₂ with an oxide layer of 75% Th and 25% Mo", "family": "dipole layers between amorphous silica and largely crystalline hafnia", "design": {"dopant": "Mo", "codopant": "Th", "share": 75}, "added_cations_1e14_per_cm2": {"Mo": 1.81, "Th": 5.44}, "method": "Learned potentials made this structure. NEP89 quenched the two films, and PET-MAD relaxed them, and then, with every mass set to 25 u, melted the middle of the stack at 5000 K, held it at 3200 K for 4.5 ps, cooled it to 1400 K in 9 ps and then to 100 K, and relaxed it. r²SCAN at 500 eV (PAW, Γ point, dipole correction) then relaxed it for up to 12 steps, towards 0.12 eV/Å. Atoms tagged 0 stayed where the potentials put them, and those tagged 2 moved as one body. The undoped stacks' and crystalline oxides' values were calculated beforehand in the DFT code, with the same PAW files. A threshold shift is the vacuum step of a blank, which is the same stack with a layer of HfO₂, less this stack's.", "check_against_measurements": "This method missed its check: for six elements, differences between mean shifts were 0.32 V off, where 0.25 was allowed and predicting no change gives 0.44. That supports a large change's direction, and not its size. The other quantities are unchecked. No measured shift was compared for Mo. No measured shift was compared for Th.", "limits": "There is no silicon channel, gate metal or fixed charge, and the layer was put at the interface by hand. The potentials have no explicit long-range electrostatics. PET-MAD's energies favour large dipoles more than r²SCAN's do, so it probably exaggerates differences between layers. The slab's free faces can set its gap. The melt's height is fixed by an assumed volume for each oxide, which the added thickness mostly repeats.", "note": "This is one small glass. Its step scatters from glass to glass by 0.6 to 1.2 V, depending on the layer, so only the mean of many is a prediction. A state's shares are as the DFT code divides it among the atoms, and another division would give other shares.", "zero_of_the_shifts": "The blank only adds HfO₂ to HfO₂, which should shift nothing, yet its vacuum step lies 0.26 ± 0.05 V from that of the stack with no layer, for an unknown cause. So the zero of these shifts is unsure by about that much, and those from the blank were mostly more negative than the measured ones.", "threshold_shift_of_all_cells_V": {"mean": -0.302, "standard_error": 0.068, "cells": 125, "mean_from_the_stack_with_no_layer": -0.033}, "r2SCAN": {"vacuum_step_hafnia_less_silica_eV": -0.548, "slab_gap_eV": 2.26, "highest_filled_state_shares": {"O": 0.95, "Si": 0.0, "Hf": 0.05, "Th": 0.0, "Mo": 0.0}, "lowest_empty_state_shares": {"O": 0.39, "Si": 0.0, "Hf": 0.02, "Th": 0.03, "Mo": 0.56}, "threshold_shift_V": -1.022, "largest_force_left_eV_per_angstrom": 0.11, "dopants": {"Mo": {"effective_coordination_number": 4.36, "oxygen_bond_angstrom": 1.811, "share_of_its_oxygens_on_Si": 0.1, "share_of_its_oxygens_on_Hf": 0.5}, "Th": {"effective_coordination_number": 5.29, "oxygen_bond_angstrom": 2.31, "share_of_its_oxygens_on_Si": 0.36, "share_of_its_oxygens_on_Hf": 0.57}}, "Si_O_Si_bridges": 42, "oxygens_on_one_Si": 12, "O_O_bonds": 0}, "structure_from_the_learned_potentials": {"cell_angstrom": [10.5, 10.5, 30.0], "elements": "O Si Si O O Si Si O O Si O O O O O O Si Si O O O O O Si O O O O O Si O O Si Si Si O O O O O Si O Si O O Si O Si O O O O O O Si Si Si O Si O Si O O O O O Si Si Si O O O O O O O Hf O O Hf Hf O Hf O Hf O O Hf O O O Hf O O Hf O Hf O O Hf O O O O Hf O O O Hf Hf O O O Hf O Hf O Hf O O O Hf O Hf O Hf O O O Hf O O Hf O O Hf O Hf O O O Hf O O Th O Mo O O O O Th O O O Th O O O Mo O O O O O Th Th O O Th", "tags": "01110110100100100000110011110000010110001101001101000110001101001101100012212112121121211212222111121122221221122221211121122112121112212211212211111111111111111111111111", "positions_angstrom": [[3.617, 1.126, 7.348], [0.004, 3.013, 10.857], [7.76, 0.039, 11.577], [8.061, 0.829, 10.189], [2.63, 7.328, 5.521], [3.868, 7.992, 12.481], [2.634, 2.034, 11.279], [6.095, 4.151, 5.758], [8.946, 7.842, 13.523], [1.507, 3.139, 6.144], [9.418, 0.23, 5.975], [4.524, 8.438, 11.047], [2.141, 4.634, 5.905], [0.182, 6.115, 5.967], [5.993, 2.838, 10.162], [10.441, 2.784, 5.812], [6.279, 2.517, 5.949], [1.749, 6.162, 6.297], [7.219, 9.412, 6.827], [8.988, 1.961, 7.898], [8.886, 8.623, 18.485], [8.749, 0.471, 12.795], [2.459, 2.173, 5.248], [8.832, 9.543, 6.928], [6.6, 2.908, 12.656], [7.438, 5.224, 13.673], [0.108, 8.378, 11.743], [2.52, 7.082, 12.131], [9.32, 8.074, 6.532], [2.61, 7.685, 8.617], [4.846, 8.746, 6.288], [6.202, 2.205, 7.548], [6.778, 5.261, 6.749], [8.998, 7.864, 11.929], [9.443, 6.507, 6.903], [10.456, 1.58, 10.032], [6.179, 0.503, 11.723], [1.699, 2.822, 7.739], [9.465, 6.393, 8.535], [7.808, 2.2, 5.497], [1.335, 7.464, 11.12], [5.867, 6.205, 10.629], [3.26, 8.761, 6.065], [1.908, 8.341, 9.902], [5.09, 1.649, 5.232], [9.194, 1.832, 6.273], [2.943, 1.475, 9.8], [8.415, 10.018, 17.766], [9.324, 9.931, 8.426], [8.807, 6.476, 11.1], [3.969, 6.852, 8.931], [2.619, 8.9, 7.542], [6.53, 4.688, 8.249], [3.274, 9.103, 13.473], [5.765, 2.049, 11.576], [3.077, 2.262, 8.375], [6.088, 8.315, 7.194], [6.265, 6.781, 6.704], [9.767, 5.755, 9.981], [2.053, 1.183, 12.55], [3.602, 1.123, 5.717], [4.148, 2.36, 11.943], [8.343, 5.433, 6.404], [1.749, 6.509, 7.905], [7.965, 8.946, 11.312], [6.268, 6.304, 16.292], [5.746, 3.326, 8.626], [9.252, 0.928, 9.119], [5.161, 7.447, 9.902], [5.972, 8.356, 8.827], [3.092, 10.142, 5.214], [4.138, 3.494, 8.475], [9.824, 6.752, 16.932], [0.282, 7.972, 22.762], [0.331, 9.723, 24.717], [6.654, 9.451, 21.045], [1.697, 9.721, 23.242], [1.347, 1.271, 18.944], [10.467, 2.899, 17.31], [6.946, 2.714, 23.26], [7.871, 4.394, 20.555], [5.534, 0.969, 22.772], [2.824, 10.348, 19.475], [1.65, 10.203, 21.055], [9.537, 4.465, 24.352], [7.722, 9.48, 16.38], [8.389, 9.719, 24.782], [5.783, 5.79, 18.125], [1.207, 5.091, 18.761], [8.057, 4.464, 22.974], [4.569, 0.765, 19.68], [6.946, 6.215, 23.26], [3.132, 9.719, 24.776], [8.391, 6.218, 24.782], [1.696, 2.72, 23.239], [5.04, 9.78, 16.484], [0.334, 8.444, 17.478], [9.529, 3.064, 20.393], [4.342, 6.076, 19.614], [6.949, 9.716, 23.256], [9.96, 10.461, 17.337], [3.994, 3.893, 14.19], [5.576, 2.714, 24.733], [5.53, 4.464, 22.774], [1.695, 6.221, 23.242], [2.812, 7.972, 22.958], [6.903, 6.249, 21.16], [8.06, 7.966, 22.969], [9.536, 7.967, 24.352], [5.441, 7.689, 20.565], [7.163, 4.576, 18.755], [5.531, 7.96, 22.773], [8.39, 2.714, 24.786], [9.538, 0.968, 24.351], [5.576, 6.213, 24.733], [0.069, 4.814, 17.01], [0.28, 4.47, 22.761], [3.26, 1.805, 14.254], [2.606, 2.642, 15.992], [0.736, 8.727, 15.391], [0.333, 2.72, 24.718], [0.19, 1.22, 20.634], [6.364, 7.544, 18.866], [4.279, 4.468, 24.354], [5.575, 9.717, 24.723], [1.037, 1.334, 16.843], [1.698, 6.109, 21.131], [2.814, 0.969, 22.956], [1.535, 2.763, 21.167], [4.279, 7.968, 24.354], [2.128, 9.907, 17.546], [9.09, 4.593, 15.591], [6.4, 0.815, 20.298], [2.81, 4.473, 22.958], [0.332, 6.218, 24.719], [2.423, 6.788, 19.363], [0.285, 0.974, 22.76], [4.28, 0.967, 24.353], [6.914, 2.629, 21.067], [3.616, 8.492, 19.898], [8.062, 0.967, 22.966], [0.587, 4.45, 20.607], [3.133, 2.72, 24.769], [3.133, 6.222, 24.773], [8.109, 6.732, 15.318], [7.336, 1.427, 15.372], [6.313, 10.409, 15.34], [2.163, 7.33, 17.393], [9.44, 5.715, 20.496], [9.832, 3.026, 12.31], [4.939, 0.983, 14.498], [3.132, 8.726, 15.755], [9.737, 4.143, 9.958], [10.326, 1.423, 14.948], [1.626, 3.286, 11.059], [9.283, 8.089, 20.66], [9.356, 10.242, 20.696], [1.477, 4.942, 15.657], [0.761, 8.082, 19.438], [3.274, 4.69, 15.703], [6.529, 9.312, 14.058], [2.157, 0.354, 15.113], [3.606, 6.35, 15.292], [7.486, 0.511, 18.629], [4.927, 7.013, 13.207], [8.583, 2.881, 14.117], [0.334, 10.207, 13.742], [4.183, 4.595, 17.215], [0.749, 6.095, 10.537], [5.669, 5.106, 12.529]]}, "structure_after_r2SCAN": {"cell_angstrom": [10.5, 10.5, 30.0], "elements": "O Si Si O O Si Si O O Si O O O O O O Si Si O O O O O Si O O O O O Si O O Si Si Si O O O O O Si O Si O O Si O Si O O O O O O Si Si Si O Si O Si O O O O O Si Si Si O O O O O O O Hf O O Hf Hf O Hf O Hf O O Hf O O O Hf O O Hf O Hf O O Hf O O O O Hf O O O Hf Hf O O O Hf O Hf O Hf O O O Hf O Hf O Hf O O O Hf O O Hf O O Hf O Hf O O O Hf O O Th O Mo O O O O Th O O O Th O O O Mo O O O O O Th Th O O Th", "tags": "01110110100100100000110011110000010110001101001101000110001101001101100012212112121121211212222111121122221221122221211121122112121112212211212211111111111111111111111111", "positions_angstrom": [[3.617, 1.126, 7.348], [-0.058, 3.026, 10.875], [7.666, 0.045, 11.535], [7.972, 0.814, 10.132], [2.63, 7.328, 5.521], [3.787, 8.067, 12.452], [2.584, 2.081, 11.247], [6.095, 4.151, 5.758], [8.862, 7.873, 13.48], [1.507, 3.139, 6.144], [9.418, 0.23, 5.975], [4.456, 8.498, 11.013], [2.141, 4.634, 5.905], [0.182, 6.115, 5.967], [5.994, 2.849, 10.153], [10.441, 2.784, 5.812], [6.279, 2.517, 5.949], [1.749, 6.162, 6.297], [7.219, 9.412, 6.827], [8.988, 1.961, 7.898], [8.715, 8.739, 18.454], [8.661, 0.486, 12.732], [2.459, 2.173, 5.248], [8.832, 9.543, 6.928], [6.519, 2.966, 12.667], [7.27, 5.31, 13.691], [0.036, 8.37, 11.693], [2.486, 7.083, 12.086], [9.32, 8.074, 6.532], [2.61, 7.685, 8.617], [4.846, 8.746, 6.288], [6.202, 2.205, 7.548], [6.778, 5.261, 6.749], [8.922, 7.874, 11.889], [9.443, 6.507, 6.903], [10.382, 1.571, 10.078], [6.098, 0.544, 11.7], [1.699, 2.822, 7.739], [9.465, 6.393, 8.535], [7.808, 2.2, 5.497], [1.279, 7.456, 11.097], [5.801, 6.236, 10.67], [3.26, 8.761, 6.065], [1.854, 8.33, 9.877], [5.09, 1.649, 5.232], [9.194, 1.832, 6.273], [2.91, 1.476, 9.79], [8.24, 10.12, 17.725], [9.324, 9.931, 8.426], [8.745, 6.479, 11.075], [3.969, 6.852, 8.931], [2.619, 8.9, 7.542], [6.53, 4.688, 8.249], [3.104, 9.172, 13.396], [5.714, 2.102, 11.576], [3.077, 2.262, 8.375], [6.088, 8.315, 7.194], [6.265, 6.781, 6.704], [9.719, 5.743, 9.984], [1.98, 1.252, 12.506], [3.602, 1.123, 5.717], [4.091, 2.448, 11.892], [8.343, 5.433, 6.404], [1.749, 6.509, 7.905], [7.879, 8.95, 11.269], [6.03, 6.456, 16.246], [5.746, 3.326, 8.626], [9.21, 0.923, 9.123], [5.136, 7.479, 9.916], [5.972, 8.356, 8.827], [3.092, 10.142, 5.214], [4.138, 3.494, 8.475], [9.657, 6.887, 16.87], [0.079, 8.148, 22.713], [0.128, 9.899, 24.668], [6.448, 9.624, 20.988], [1.494, 9.898, 23.193], [1.147, 1.401, 18.891], [10.293, 3.007, 17.232], [6.742, 2.891, 23.211], [7.664, 4.56, 20.513], [5.331, 1.146, 22.723], [2.631, 10.491, 19.438], [1.452, 10.365, 21.012], [9.334, 4.642, 24.303], [7.59, 9.543, 16.328], [8.186, 9.895, 24.733], [5.57, 5.946, 18.085], [1.018, 5.233, 18.724], [7.854, 4.641, 22.924], [4.382, 0.907, 19.636], [6.742, 6.392, 23.211], [2.929, 9.896, 24.727], [8.188, 6.395, 24.733], [1.493, 2.897, 23.19], [4.923, 9.825, 16.422], [0.164, 8.568, 17.429], [9.339, 3.233, 20.325], [4.152, 6.222, 19.581], [6.746, 9.893, 23.207], [9.78, 10.574, 17.278], [3.814, 3.972, 14.154], [5.372, 2.891, 24.684], [5.327, 4.641, 22.725], [1.492, 6.398, 23.193], [2.608, 8.148, 22.909], [6.705, 6.422, 21.101], [7.857, 8.143, 22.92], [9.332, 8.144, 24.303], [5.252, 7.869, 20.509], [6.952, 4.736, 18.713], [5.328, 8.137, 22.724], [8.187, 2.891, 24.736], [9.334, 1.144, 24.302], [5.373, 6.39, 24.684], [-0.124, 4.933, 17.002], [0.077, 4.646, 22.711], [3.134, 1.894, 14.233], [2.441, 2.735, 15.95], [0.605, 8.832, 15.345], [0.13, 2.897, 24.668], [-0.009, 1.386, 20.586], [6.136, 7.713, 18.796], [4.075, 4.645, 24.305], [5.372, 9.894, 24.674], [0.867, 1.448, 16.794], [1.504, 6.277, 21.084], [2.611, 1.145, 22.907], [1.332, 2.93, 21.117], [4.076, 8.144, 24.305], [1.98, 10.032, 17.498], [8.879, 4.724, 15.608], [6.216, 0.975, 20.238], [2.607, 4.65, 22.909], [0.128, 6.395, 24.669], [2.244, 6.928, 19.328], [0.082, 1.151, 22.711], [4.077, 1.144, 24.304], [6.723, 2.793, 21.007], [3.412, 8.64, 19.866], [7.859, 1.144, 22.916], [0.386, 4.615, 20.574], [2.93, 2.896, 24.72], [2.93, 6.398, 24.724], [7.912, 6.851, 15.294], [7.206, 1.506, 15.327], [6.19, 10.481, 15.291], [2.017, 7.444, 17.34], [9.237, 5.884, 20.442], [9.812, 3.066, 12.342], [4.803, 1.064, 14.484], [2.983, 8.818, 15.722], [9.659, 4.134, 9.959], [10.177, 1.507, 14.89], [1.571, 3.324, 10.993], [9.136, 8.242, 20.641], [9.146, 10.422, 20.622], [1.258, 5.01, 15.626], [0.6, 8.239, 19.378], [3.064, 4.784, 15.666], [6.42, 9.395, 14.002], [2.023, 0.44, 15.061], [3.354, 6.425, 15.173], [7.278, 0.622, 18.538], [4.865, 7.143, 13.212], [8.495, 2.978, 14.157], [0.232, 10.277, 13.677], [3.975, 4.734, 17.172], [0.7, 6.073, 10.545], [5.492, 5.156, 12.587]]}, "run_times": ["melt and quench of 2 cells with the learned potential PET-MAD, 64 runs (170 atoms): 2,316 to 6,025 s each on 4 vCPUs (AMD EPYC, Intel Xeon).", "r²SCAN relaxation, 127 runs (170 atoms): 137 to 1,621 s each on 16 vCPUs (AMD EPYC, Intel Xeon).", "HSE06 single point, 4 runs (170 atoms): 528 to 2,302 s each on 16 vCPUs (AMD EPYC, Intel Xeon)."]}